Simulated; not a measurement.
{"what": "Decomposition of Rh(CH2CHCH2)(CO)2 in the gas", "formula": "RhC5H5O2", "abbreviations": {"CH2CHCH2": "allyl"}, "about": "The first step by which one uncharged molecule falls into two, in the gas, which competes with atomic layer deposition. Routes of several steps, chains of radicals, reactions between molecules and those on surfaces weren't searched, and any of them can be far faster. The molecule is a precursor, a co-reactant or a possible by-product of a cycle that deposits a conductor, and may never have been made. Formulas show which atoms are joined, and no multiple bonds.", "method": {"program": "The DFT code, in Gaussian basis sets, with all electrons and scalar relativity (X2C), but for the values that are marked as in plane waves.", "search": "The learned potential OrbMol-v2 searched each species' shapes, conformers and spins. It also ranked the breaking of every bond outside a ring, and the usual eliminations, in which an atom or group moves through a ring of up to six to another that then leaves. It sought the saddles of up to six with low products. DFT followed the loss of each ligand from a metal, and what the potential found likeliest of the rest. Retro-ene steps, those that break two bonds of a ring, and most within one alkyl group weren't searched.", "structures": "The lowest few forms of each low spin, and the saddles, were relaxed in PBE0-D3(BJ), which also gave the harmonic vibrations. That used x2c-TZVPPall on C and H, and the energies' basis on other atoms.", "energies": "Single points on those structures, each with a search for lower electronic states, in x2c-TZVPPall (quadruple zeta from K on) with added diffuse functions, and with no counterpoise correction. Open shells are unrestricted, and so is a singlet where that lowers it. Each species has the spin that is lowest in ωB97M-V, which is the main method, and a saddle has the molecule's. ωB97M(2) is a double hybrid, which can fail badly for a partly filled d shell.", "CCSD(T)": "On restricted Hartree–Fock orbitals, in x2c-TZVPPall, plus MP2's change on going to x2c-QZVPPall with added diffuse functions. Hf to Hg instead have cc-pwCVTZ-PP and cc-pwCVQZ-PP, with core potentials. The valence is correlated, with any shells just under it. It isn't extrapolated to a complete basis.", "plane_waves": "Four functionals that are used on metals' surfaces are shown for comparison, and enter no rate. They are PAW single points on the same structures and spins, with 10 Å or more between periodic images, and cutoffs centred on 510 or 570 eV. RPBE has no dispersion, and optB88-vdW is close kin to rev-vdW-DF2, so their agreement shows little.", "thermal_terms": "An ideal gas of rigid rotors with unscaled harmonic vibrations, in one conformer. The entropy of modes under about 100 cm⁻¹ is damped by Grimme's formula. All the methods share these terms, and the spin–orbit shift.", "charges_and_bond_orders": "Intrinsic charges come from the DFT code's own form of intrinsic atomic orbitals, and bond orders are Wiberg–Mayer indices in similar orbitals.", "rates": "A channel with a saddle has transition-state theory's rate, with no tunnelling. One without is a rough ceiling, as no path was calculated: the equilibrium constant, times the rate at which its products would rejoin at every collision of hard spheres 5 Å across. That ceiling and kT/h cap every channel. A barrier to rejoining, a change of spin or the need to line up can make the real rate lower by powers of ten. Each is then slowed to 100 Pa of N2 by Lindemann and Hinshelwood's formula, with strong collisions and harmonic states. They're forward rates alone, and an error of 10 kJ/mol changes one 8-fold at 300 °C. The shared entropies' error can be tenfold too, and isn't in the spread."}, "check_against_measurements": "On 25 measured binding enthalpies of neutral ligands (mostly CO on transition metals, and amines and ethers on group 13), ωB97M-V is off by a mean of 13 kJ/mol (12%), and misses the marks that were set beforehand. On 30 measured transition metals' bond enthalpies (nearly all to F, Cl or methyl, and none of them to Zr or Hf), ωB97M-V is off by a mean of 18 kJ/mol (4.8%), and passes the marks that were set beforehand. Those had too few cases like this molecule's fastest channel to check it. Against 5 measured rates of silanes' and aluminium alkyls' eliminations at high pressure, the rates were off by a mean factor of 18.1 in ωB97M-V, 19.8 in PBE0-D3(BJ) and 86.0 in r²SCAN-D4. As free-energy barriers, in ωB97M-V, 8 differences between them of over 0.2 eV (0.68 on average) were 29% off, and 100% had the right sign. So ωB97M-V missed our pass mark (tenfold, with differences under 50% off and 85% right in sign). No transition metal's rate was checked, nor the slowing at low pressure.", "searched": {"starts_of_the_molecule": 34, "channels_ranked_by_the_learned_potential": 7, "saddles_sought": 0, "saddles_that_it_found": 0}, "doubts": ["Some of these results are doubtful; see the notes after them."], "channels": [{"reaction": "Rh(CH2CHCH2)(CO)2 → Rh(CH2CHCH2)(CO) + CO", "how": "a ligand leaves the metal", "products_less_the_molecule": {"enthalpy_at_298_K_kJ_per_mol": {"ωB97M-V": 176.0, "PBE0-D3(BJ)": 199.0, "r²SCAN-D4": 212.8, "ωB97M(2)": 194.1, "CCSD(T)": 184.4}, "agreement": "They agree on its sign, and span 37 kJ/mol, or 21% of ωB97M-V's.", "the_same_in_plane_waves": {"rev-vdW-DF2": 202.7, "r²SCAN+rVV10": 214.2, "optB88-vdW": 198.2, "RPBE": 175.2}, "spin–orbit_shift_within_those_kJ_per_mol (self-consistent two-component PBE0's)": -0.2, "PBE0-D3(BJ)_entropy_at_298_K_and_1_bar_J_per_mol_K": 156}, "ceiling_on_the_forward_rate_at_300_°C": {"log10_per_s_in_100_Pa_of_N2": {"ωB97M-V": 1.8, "PBE0-D3(BJ)": 0.0, "r²SCAN-D4": -1.3, "ωB97M(2)": 0.4, "CCSD(T)": 1.2}, "in_ωB97M-V": {"at_high_pressure": {"log10_per_s": 2.1, "Arrhenius_energy_kJ_per_mol": 175, "log10_of_the_prefactor_per_s": 18.0}, "log10_of_the_share_of_10_Pa_of_this_reactant_that_this_step_alone_would_split_at_equilibrium": -1.9}}}, {"reaction": "Rh(CH2CHCH2)(CO)2 → Rh(CO)2 + CH2CHCH2", "how": "a ligand leaves the metal", "products_less_the_molecule": {"enthalpy_at_298_K_kJ_per_mol": {"ωB97M-V": 320.7, "PBE0-D3(BJ)": 311.3, "r²SCAN-D4": 308.8, "ωB97M(2)": 352.8, "CCSD(T)": 337.7}, "agreement": "They agree on its sign, and span 44 kJ/mol, or 14% of ωB97M-V's.", "the_same_in_plane_waves": {"rev-vdW-DF2": 319.0, "r²SCAN+rVV10": 314.1, "optB88-vdW": 309.9, "RPBE": 265.4}, "spin–orbit_shift_within_those_kJ_per_mol (self-consistent two-component PBE0's)": -0.2, "PBE0-D3(BJ)_entropy_at_298_K_and_1_bar_J_per_mol_K": 193}, "ceiling_on_the_forward_rate_at_300_°C": {"log10_per_s_in_100_Pa_of_N2": {"ωB97M-V": -9.2, "PBE0-D3(BJ)": -8.3, "r²SCAN-D4": -8.1, "ωB97M(2)": -12.1, "CCSD(T)": -10.7}, "in_ωB97M-V": {"at_high_pressure": {"log10_per_s": -9.2, "Arrhenius_energy_kJ_per_mol": 321, "log10_of_the_prefactor_per_s": 20.1}, "log10_of_the_share_of_10_Pa_of_this_reactant_that_this_step_alone_would_split_at_equilibrium": -7.5}}}], "these_channels_together": {"conditions": "10 Pa of the vapour in 100 Pa of N2. In ωB97M-V at 300 °C the fastest is Rh(CH2CHCH2)(CO)2 → Rh(CH2CHCH2)(CO) + CO, which has only a ceiling. It's for single molecules, with no oligomer counted.", "fastest_of_them_at_300_°C": "the same in every method", "log10_of_the_ceiling_on_the_forward_rate_per_s": {"100 °C": {"ωB97M-V": -6.5, "PBE0-D3(BJ)": -9.7, "r²SCAN-D4": -11.6, "ωB97M(2)": -9.0, "CCSD(T)": -7.6}, "200 °C": {"ωB97M-V": -1.3, "PBE0-D3(BJ)": -3.8, "r²SCAN-D4": -5.3, "ωB97M(2)": -3.3, "CCSD(T)": -2.2}, "300 °C": {"ωB97M-V": 1.8, "PBE0-D3(BJ)": 0.0, "r²SCAN-D4": -1.3, "ωB97M(2)": 0.4, "CCSD(T)": 1.2}, "400 °C": {"ωB97M-V": 3.7, "PBE0-D3(BJ)": 2.5, "r²SCAN-D4": 1.5, "ωB97M(2)": 2.8, "CCSD(T)": 3.3}}, "spread_across_methods_in_powers_of_ten": {"100 °C": 5.1, "200 °C": 4.0, "300 °C": 3.1, "400 °C": 2.1}, "°C_at_which_the_ceiling_on_the_forward_rate_reaches_0.01_per_s": {"ωB97M-V": 185, "PBE0-D3(BJ)": 245, "r²SCAN-D4": 280, "ωB97M(2)": 230, "CCSD(T)": 205}, "°C_at_which_Rh(CH2CHCH2)(CO)2 → Rh(CH2CHCH2)(CO) + CO_alone_would_split_1%_of_10_Pa_of_its_reactant_at_equilibrium": {"ωB97M-V": 290, "PBE0-D3(BJ)": 365, "r²SCAN-D4": 410, "ωB97M(2)": 350, "CCSD(T)": 320}}, "species": [{"species": "Rh(CH2CHCH2)(CO)2", "spin_in_ωB97M-V": "singlet", "spins_relaxed_in_DFT": ["singlet"], "in_PBE0-D3(BJ)": {"ligands": [{"ligand": "CH2CHCH2", "count": 1, "distances_Å": {"Rh–C": [2.173, 2.178, 2.178]}, "summed_bond_order": 1.0, "intrinsic_charge_e": -0.26}, {"ligand": "CO", "count": 2, "distances_Å": {"Rh–C": [1.874]}, "summed_bond_order": 0.93, "intrinsic_charge_e": -0.06}], "centre's_charge_e": {"intrinsic": 0.37, "Bader": 0.41}, "dipole_moment_D": 2.31, "highest_filled_level_eV": -6.64, "orbital_gap_eV": 4.95, "zero_point_energy_kJ_per_mol": 229.6, "entropy_at_298_K_J_per_mol_K": 391, "atoms_Å": "Rh 0.000 0.000 0.000; C 1.413 -1.064 1.270; H 1.906 -0.204 1.715; H 1.103 -1.836 1.962; C 1.663 -1.396 -0.069; H 1.412 -2.394 -0.416; C 1.885 -0.388 -1.019; H 1.934 -0.645 -2.068; H 2.412 0.518 -0.732; C -0.847 0.930 -1.389; O -1.358 1.489 -2.239; C -1.397 0.140 1.242; O -2.246 0.213 1.997"}}, {"species": "Rh(CH2CHCH2)(CO)", "spin_in_ωB97M-V": "singlet", "spins_relaxed_in_DFT": ["singlet", "triplet"], "in_PBE0-D3(BJ)": {"ligands": [{"ligand": "CH2CHCH2", "count": 1, "distances_Å": {"Rh–C": [2.053, 2.114, 2.196]}, "summed_bond_order": 1.46, "intrinsic_charge_e": -0.18}, {"ligand": "CO", "count": 1, "distances_Å": {"Rh–C": [1.852]}, "summed_bond_order": 1.07, "intrinsic_charge_e": -0.11}], "centre's_charge_e": {"intrinsic": 0.29, "Bader": 0.31}, "atoms_Å": "Rh 0.000 0.000 0.000; C 1.831 0.640 0.672; H 2.123 1.466 0.026; H 1.953 0.837 1.731; C 1.984 -0.700 0.208; H 2.140 -1.510 0.911; C 1.629 -0.967 -1.112; H 1.563 -1.991 -1.458; H 1.766 -0.209 -1.879; C -0.989 0.965 1.233; O -1.511 1.562 2.059"}}, {"species": "CO", "spin_in_ωB97M-V": "singlet", "in_PBE0-D3(BJ)": {"bond_lengths_Å": {"C–O": [1.12]}, "atoms_Å": "C 0.000 0.000 0.000; O -1.112 0.001 -0.160"}}, {"species": "Rh(CO)2", "spin_in_ωB97M-V": "doublet", "spins_relaxed_in_DFT": ["doublet"], "in_PBE0-D3(BJ)": {"ligands": [{"ligand": "CO", "count": 2, "distances_Å": {"Rh–C": [1.852]}, "summed_bond_order": 1.1, "intrinsic_charge_e": -0.1}], "centre's_charge_e": {"intrinsic": 0.19, "Bader": 0.28}, "atoms_Å": "Rh 0.000 0.000 0.000; C 1.359 -0.738 -1.020; O 2.176 -1.026 -1.763; C -0.289 1.567 -0.944; O -0.319 2.465 -1.649"}}, {"species": "CH2CHCH2", "spin_in_ωB97M-V": "doublet", "in_PBE0-D3(BJ)": {"bond_lengths_Å": {"C–H": [1.08, 1.09], "C–C": [1.38]}, "atoms_Å": "C 0.000 0.000 0.000; H -0.491 -0.915 0.302; H 0.839 0.341 0.595; C -0.421 0.713 -1.101; H -1.267 0.323 -1.661; C 0.154 1.884 -1.545; H -0.220 2.401 -2.418; H 1.000 2.319 -1.027"}}], "relaxed_again_in_plane_waves": {"method": "From the same search, relaxed in rev-vdW-DF2 with the spin held, and with vibrations by finite differences. Its entropy is harmonic, at 1 bar, with softer modes raised to 50 cm⁻¹.", "species": [{"species": "Rh(CH2CHCH2)(CO)2", "in_rev-vdW-DF2": {"spin": "singlet", "entropy_at_298_K_J_per_mol_K": 405, "wavenumbers_cm⁻¹_(imaginary_as_negative)": "72 75 80 88 343 354 368 406 443 454 461 470 483 541 709 758 872 898 905 990 1010 1209 1214 1380 1456 1495 1987 2040 3021 3026 3055 3127 3128"}}]}, "notes_on_the_results": {"doubts": ["The DFT code warned of CH2CHCH2 in CCSD(T) (reference not lowest), so that method's value is less sure."]}, "run_times": ["search over shapes, conformers and spins, with the learned potential OrbMol-v2, 5 runs (2 to 13 atoms): 9 to 76 s each on 4 vCPUs (AMD EPYC, Intel Xeon).", "rev-vdW-DF2 relaxations and vibrations in plane waves, in the DFT code (13 atoms): 846 s on 8 vCPUs (AMD EPYC).", "single points in four functionals in plane waves, in the DFT code, 6 runs (2 to 13 atoms): 57 to 137 s each on 8 vCPUs (AMD EPYC).", "PBE0-D3(BJ) relaxations and vibrations, in the DFT code (13 atoms): 130 s on 8 vCPUs (AMD EPYC).", "single points in four functionals, with PBE0's charges and bond orders, in the DFT code (13 atoms): 88 s on 8 vCPUs (AMD EPYC).", "survey of the ways to fall apart, with the learned potential OrbMol-v2 (13 atoms): 32 s on 4 vCPUs (AMD EPYC).", "PBE0 single points without and with spin–orbit coupling, in the DFT code, 5 runs (2 to 13 atoms): 4 to 29 s each on 4 vCPUs (AMD EPYC).", "CCSD(T) in a triple-zeta basis, and MP2 in a quadruple-zeta one, in the DFT code, 2 runs (11 to 13 atoms): 79 to 156 s each on 16 vCPUs (AMD EPYC).", "PBE0-D3(BJ) relaxations and vibrations, in the DFT code, 4 runs (2 to 11 atoms): 9 to 797 s each on 4 vCPUs (AMD EPYC).", "single points in four functionals, with PBE0's charges and bond orders, in the DFT code, 4 runs (2 to 11 atoms): 7 to 596 s each on 4 vCPUs (AMD EPYC).", "CCSD(T) in a triple-zeta basis, and MP2 in a quadruple-zeta one, in the DFT code (2 atoms): 4 s on 4 vCPUs (AMD EPYC).", "CCSD(T) in a triple-zeta basis, and MP2 in a quadruple-zeta one, in the DFT code, 3 runs (5 to 8 atoms): 17 to 127 s each on 8 vCPUs (AMD EPYC)."]}